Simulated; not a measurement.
{"formula": "PaPd6Tl", "space_group": "P4/mmm", "property": "Bader charges", "method": {"name": "r²SCAN, with Bader's analysis of the density", "program": "our DFT code", "known_error": "In our tests on over 100 crystals, our DFT code's and VASP's mean charges of an element differed by 0.01 e in the median, and by about 0.3 e at most, in perchlorates, where our DFT code's match a calculation with all the electrons."}, "notes": ["Sites are numbered by element in the order of the structure's list, and are given only where an element's atoms differ by 0.05 e or more.", "A Bader charge is not an oxidation state: in a salt it's usually smaller, and in an alloy it also counts how the atoms share the space.", "Our own script averages the atoms' charges, and gives any maximum of the density on a bond between two like atoms of a non-metal or metalloid to those atoms.", "Electrons between the atoms, as in an electride, count as an atom's unless the density has a maximum there.", "The values leave out spin–orbit coupling.", "The remaining notes are on the crystal's structure and ground state.", "Few compounds of Pa have been made, so a missing competing phase is likelier than usual.", "DFT can miss strong correlation in the 5f bands of protactinium, so the real states at the Fermi level may be quite different."], "values": {"mean_charges_e": {"Pa": 1.75, "Pd": -0.35, "Tl": 0.38}, "charges_of_unlike_sites_e": {"Pd1": -0.47, "Pd2": -0.22, "Pd3": -0.36}, "mean_basin_volumes_Å3": {"Pa": 17.4, "Pd": 16.8, "Tl": 18.4}}, "structure": {"cell": {"a": 4.098, "c": 8.123}, "sites": [["Pa", "1a", 0, 0, 0], ["Pd", "1c", 0.5, 0.5, 0], ["Pd", "1d", 0.5, 0.5, 0.5], ["Pd", "4i", 0, 0.5, 0.242], ["Tl", "1b", 0, 0, 0.5]], "relaxed_in": "r²SCAN", "starting_structure": "a calculated one from the Alexandria database"}, "ground_state": {"method": "r²SCAN", "program": "our DFT code", "energy_above_hull_meV_per_atom": 0, "magnetic_order": "none"}, "run_times": {"this_property": ["Our DFT code, r²SCAN single point with Bader charges (8 atoms, 648 k-points): 41 s on 4 vCPUs (Intel Xeon)."]}}